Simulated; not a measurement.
{"material": "amorphous SiO₂/largely crystalline HfO₂ with an oxide layer of 75% Lu and 25% La", "family": "dipole layers between amorphous silica and largely crystalline hafnia", "design": {"dopant": "La", "codopant": "Lu", "share": 75}, "added_cations_1e14_per_cm2": {"La": 1.81, "Lu": 5.44}, "method": "Learned potentials made this structure. NEP89 quenched the two films, and PET-MAD relaxed them, and then, with every mass set to 25 u, melted the middle of the stack at 5000 K, held it at 3200 K for 4.5 ps, cooled it to 1400 K in 9 ps and then to 100 K, and relaxed it. r²SCAN at 500 eV (PAW, Γ point, dipole correction) then relaxed it for up to 12 steps, towards 0.12 eV/Å. Atoms tagged 0 stayed where the potentials put them, and those tagged 2 moved as one body. The undoped stacks' and crystalline oxides' values were calculated beforehand in the DFT code, with the same PAW files. A threshold shift is the vacuum step of a blank, which is the same stack with a layer of HfO₂, less this stack's.", "check_against_measurements": "This method missed its check: for six elements, differences between mean shifts were 0.32 V off, where 0.25 was allowed and predicting no change gives 0.44. That supports a large change's direction, and not its size. The other quantities are unchecked. No measured shift was compared for Lu.", "limits": "There is no silicon channel, gate metal or fixed charge, and the layer was put at the interface by hand. The potentials have no explicit long-range electrostatics. PET-MAD's energies favour large dipoles more than r²SCAN's do, so it probably exaggerates differences between layers. The slab's free faces can set its gap. The melt's height is fixed by an assumed volume for each oxide, which the added thickness mostly repeats.", "note": "This is one small glass. Its step scatters from glass to glass by 0.6 to 1.2 V, depending on the layer, so only the mean of many is a prediction. A state's shares are as the DFT code divides it among the atoms, and another division would give other shares.", "zero_of_the_shifts": "The blank only adds HfO₂ to HfO₂, which should shift nothing, yet its vacuum step lies 0.26 ± 0.05 V from that of the stack with no layer, for an unknown cause. So the zero of these shifts is unsure by about that much, and those from the blank were mostly more negative than the measured ones.", "threshold_shift_of_all_cells_V": {"mean": -0.294, "standard_error": 0.073, "cells": 128, "mean_from_the_stack_with_no_layer": -0.029}, "r2SCAN": {"vacuum_step_hafnia_less_silica_eV": -1.18, "slab_gap_eV": 4.054, "highest_filled_state_shares": {"Si": 0.0, "O": 0.88, "Hf": 0.02, "Lu": 0.08, "La": 0.02}, "lowest_empty_state_shares": {"Si": 0.01, "O": 0.51, "Hf": 0.07, "Lu": 0.12, "La": 0.3}, "threshold_shift_V": -0.436, "largest_force_left_eV_per_angstrom": 0.09, "dopants": {"La": {"effective_coordination_number": 4.98, "oxygen_bond_angstrom": 2.403, "share_of_its_oxygens_on_Si": 0.56, "share_of_its_oxygens_on_Hf": 0.33}, "Lu": {"effective_coordination_number": 5.32, "oxygen_bond_angstrom": 2.194, "share_of_its_oxygens_on_Si": 0.37, "share_of_its_oxygens_on_Hf": 0.63}}, "Si_O_Si_bridges": 43, "oxygens_on_one_Si": 10, "O_O_bonds": 0}, "structure_from_the_learned_potentials": {"cell_angstrom": [10.5, 10.5, 29.0], "elements": "Si O Si O O O O O O Si O O O O Si Si O Si O Si O O O O Si O Si Si O O Si O O Si Si Si O O O Si O Si O O O Si Si Si Si O O O O O O O O O O O Si Si O O Si O O Si O O O O Hf O O O O O O O O O O O Hf Hf Hf O Hf O O O O O Hf Hf O O Hf O Hf O O O Hf O O O O Hf Hf O O Hf O O O O Hf Hf O O Hf Hf O O Hf O O Hf O O O Hf Hf O O O Hf O Hf O Hf O O O Lu O La Lu O O La O Lu O O O Lu Lu O Lu O O", "tags": "11101010110010101110000110000110000010011010110111100110111000100001110011112122211211121222111221212222121122212221211121121112211112211221222211111111111111111111", "positions_angstrom": [[2.821, 8.214, 11.428], [0.042, 0.864, 10.234], [10.347, 9.312, 14.079], [9.895, 1.526, 6.07], [5.378, 0.504, 10.924], [2.95, 8.216, 5.347], [9.662, 0.032, 14.937], [3.954, 6.67, 8.772], [9.697, 5.917, 10.974], [10.252, 0.832, 11.848], [7.539, 0.433, 5.301], [5.524, 9.154, 5.272], [1.357, 7.317, 11.643], [8.316, 4.594, 7.713], [6.336, 9.711, 10.764], [4.426, 3.384, 8.595], [3.624, 1.986, 12.292], [7.196, 4.725, 8.843], [2.12, 4.14, 12.538], [0.412, 2.685, 6.612], [1.203, 8.597, 7.259], [1.874, 0.763, 8.237], [1.94, 2.366, 6.196], [7.312, 6.249, 9.514], [7.679, 2.2, 12.982], [10.326, 4.081, 6.047], [7.068, 9.426, 5.742], [8.041, 10.284, 8.342], [0.317, 2.795, 8.241], [5.483, 8.576, 9.943], [2.149, 2.662, 11.943], [9.375, 7.399, 7.293], [2.1, 6.208, 6.842], [9.219, 7.242, 5.675], [4.06, 9.236, 6.002], [2.875, 1.327, 7.047], [1.957, 2.562, 10.313], [3.12, 4.274, 8.267], [8.546, 5.795, 5.35], [8.072, 5.609, 10.854], [3.819, 6.995, 11.904], [1.636, 7.568, 6.069], [6.278, 2.566, 12.234], [5.764, 4.244, 8.242], [7.791, 4.076, 10.259], [5.003, 2.001, 11.407], [8.265, 1.59, 6.178], [4.207, 8.246, 9.006], [0.449, 6.753, 10.367], [4.693, 2.951, 10.132], [7.625, 10.115, 9.866], [0.289, 7.352, 5.142], [3.415, 0.221, 6.003], [6.805, 9.078, 12.165], [2.887, 8.66, 9.869], [9.588, 9.929, 8.006], [7.395, 6.014, 12.242], [3.025, 9.481, 12.336], [8.713, 1.321, 12.058], [7.849, 1.303, 7.757], [10.303, 8.498, 8.056], [2.657, 5.803, 8.316], [1.439, 5.915, 9.405], [7.112, 9.356, 7.374], [8.732, 4.411, 6.169], [4.313, 8.902, 7.553], [8.168, 8.371, 5.141], [1.024, 1.734, 9.271], [10.419, 9.865, 12.506], [10.417, 8.05, 9.593], [4.19, 2.051, 7.693], [7.878, 3.098, 5.676], [0.826, 9.956, 18.477], [2.542, 3.63, 18.088], [0.643, 3.135, 19.94], [1.322, 8.807, 14.522], [0.669, 4.248, 23.858], [7.714, 3.149, 19.751], [4.171, 4.249, 23.858], [0.67, 9.498, 23.859], [9.422, 1.839, 21.849], [5.903, 0.928, 18.076], [0.403, 8.409, 19.752], [7.671, 9.496, 23.858], [4.105, 4.85, 18.294], [6.131, 7.243, 19.701], [4.116, 10.249, 18.272], [4.172, 9.497, 23.858], [2.181, 7.286, 19.786], [5.921, 9.814, 22.039], [5.919, 1.841, 21.849], [9.422, 9.814, 22.038], [5.556, 8.991, 18.966], [6.27, 6.471, 17.882], [2.091, 7.235, 16.217], [2.42, 8.347, 23.429], [4.167, 7.057, 23.796], [9.37, 0.337, 18.155], [9.422, 3.097, 23.431], [8.554, 3.414, 13.592], [4.171, 5.682, 22.328], [7.673, 4.248, 23.859], [7.673, 7.055, 23.799], [4.172, 1.807, 23.805], [9.415, 7.044, 19.742], [2.42, 4.566, 22.04], [2.773, 9.034, 19.159], [8.138, 4.327, 16.055], [9.422, 4.561, 22.036], [5.921, 3.097, 23.432], [9.422, 8.346, 23.43], [7.626, 0.647, 20.157], [0.671, 7.055, 23.803], [4.172, 0.435, 22.333], [2.415, 7.093, 21.845], [4.158, 0.801, 20.118], [0.672, 1.806, 23.804], [0.935, 8.624, 17.063], [5.445, 7.582, 16.154], [7.413, 10.001, 18.38], [2.423, 1.844, 21.85], [5.718, 3.721, 18.1], [9.41, 1.951, 19.662], [2.421, 3.099, 23.433], [7.94, 8.383, 19.451], [9.459, 5.963, 18.116], [2.453, 2.218, 19.718], [5.922, 4.564, 22.04], [5.922, 7.09, 21.847], [5.873, 2.275, 19.693], [7.654, 5.917, 20.207], [3.882, 9.085, 16.565], [0.651, 5.87, 20.245], [7.672, 0.432, 22.331], [0.67, 5.684, 22.329], [0.671, 0.655, 20.198], [4.175, 6.26, 19.921], [7.671, 1.805, 23.801], [0.672, 0.434, 22.332], [3.47, 7.31, 14.568], [7.673, 5.681, 22.329], [9.424, 7.09, 21.847], [5.921, 8.347, 23.428], [2.422, 9.818, 22.041], [4.017, 6.18, 16.72], [0.892, 1.792, 12.561], [0.603, 4.564, 18.386], [1.032, 5.976, 15.115], [8.671, 5.734, 14.414], [7.51, 9.637, 14.448], [9.168, 8.167, 14.119], [1.995, 6.274, 18.086], [8.98, 2.223, 15.739], [6.494, 6.605, 14.77], [7.709, 4.646, 18.093], [4.143, 3.378, 20.037], [7.268, 1.266, 14.286], [2.346, 0.864, 18.077], [2.212, 6.03, 13.31], [3.389, 9.466, 14.367], [7.044, 9.109, 16.554], [5.743, 7.324, 12.861], [9.555, 3.06, 17.902], [5.462, 8.932, 14.386]]}, "structure_after_r2SCAN": {"cell_angstrom": [10.5, 10.5, 29.0], "elements": "Si O Si O O O O O O Si O O O O Si Si O Si O Si O O O O Si O Si Si O O Si O O Si Si Si O O O Si O Si O O O Si Si Si Si O O O O O O O O O O O Si Si O O Si O O Si O O O O Hf O O O O O O O O O O O Hf Hf Hf O Hf O O O O O Hf Hf O O Hf O Hf O O O Hf O O O O Hf Hf O O Hf O O O O Hf Hf O O Hf Hf O O Hf O O Hf O O O Hf Hf O O O Hf O Hf O Hf O O O Lu O La Lu O O La O Lu O O O Lu Lu O Lu O O", "tags": "11101010110010101110000110000110000010011010110111100110111000100001110011112122211211121222111221212222121122212221211121121112211112211221222211111111111111111111", "positions_angstrom": [[2.686, 8.226, 11.367], [0.018, 0.852, 10.218], [10.117, 9.387, 14.096], [9.895, 1.526, 6.07], [5.347, 0.557, 10.87], [2.95, 8.216, 5.347], [9.487, 0.112, 14.97], [3.954, 6.67, 8.772], [9.639, 5.904, 10.934], [10.176, 0.868, 11.822], [7.539, 0.433, 5.301], [5.524, 9.154, 5.272], [1.253, 7.312, 11.617], [8.316, 4.594, 7.713], [6.299, 9.758, 10.752], [4.426, 3.384, 8.595], [3.579, 1.967, 12.284], [7.185, 4.742, 8.832], [2.094, 4.127, 12.536], [0.412, 2.685, 6.612], [1.203, 8.597, 7.259], [1.874, 0.763, 8.237], [1.94, 2.366, 6.196], [7.286, 6.279, 9.47], [7.62, 2.283, 12.92], [10.326, 4.081, 6.047], [7.068, 9.426, 5.742], [8.041, 10.284, 8.342], [0.317, 2.795, 8.241], [5.422, 8.6, 9.978], [2.108, 2.652, 11.932], [9.375, 7.399, 7.293], [2.1, 6.208, 6.842], [9.219, 7.242, 5.675], [4.06, 9.236, 6.002], [2.875, 1.327, 7.047], [1.926, 2.568, 10.308], [3.12, 4.274, 8.267], [8.546, 5.795, 5.35], [8.007, 5.655, 10.835], [3.699, 7.04, 11.86], [1.636, 7.568, 6.069], [6.208, 2.648, 12.199], [5.764, 4.244, 8.242], [7.73, 4.114, 10.269], [4.952, 2.033, 11.391], [8.265, 1.59, 6.178], [4.172, 8.25, 9.004], [0.389, 6.731, 10.331], [4.631, 2.999, 10.142], [7.604, 10.108, 9.861], [0.289, 7.352, 5.142], [3.415, 0.221, 6.003], [6.73, 9.164, 12.178], [2.813, 8.651, 9.807], [9.588, 9.929, 8.006], [7.307, 6.113, 12.197], [2.785, 9.525, 12.242], [8.665, 1.455, 11.972], [7.849, 1.303, 7.757], [10.303, 8.498, 8.056], [2.657, 5.803, 8.316], [1.417, 5.917, 9.387], [7.112, 9.356, 7.374], [8.732, 4.411, 6.169], [4.313, 8.902, 7.553], [8.168, 8.371, 5.141], [1.009, 1.725, 9.267], [10.218, 9.914, 12.522], [10.38, 8.052, 9.589], [4.19, 2.051, 7.693], [7.878, 3.098, 5.676], [0.191, 10.015, 18.348], [1.863, 3.661, 17.981], [0.016, 3.232, 19.931], [1.101, 8.88, 14.515], [0.02, 4.34, 23.767], [7.089, 3.225, 19.607], [3.522, 4.34, 23.767], [0.021, 9.589, 23.768], [8.773, 1.931, 21.758], [5.255, 1.013, 18.008], [-0.235, 8.49, 19.628], [7.022, 9.588, 23.767], [3.407, 4.896, 18.241], [5.505, 7.307, 19.596], [3.492, 10.321, 18.2], [3.523, 9.589, 23.767], [1.547, 7.374, 19.695], [5.272, 9.906, 21.948], [5.27, 1.933, 21.758], [8.773, 9.906, 21.947], [4.934, 9.066, 18.88], [5.814, 6.609, 17.766], [1.708, 7.376, 16.141], [1.771, 8.438, 23.338], [3.518, 7.149, 23.705], [8.749, 0.414, 18.072], [8.773, 3.189, 23.34], [8.469, 3.506, 13.545], [3.522, 5.774, 22.237], [7.024, 4.339, 23.768], [7.024, 7.147, 23.708], [3.523, 1.899, 23.714], [8.758, 7.142, 19.657], [1.771, 4.658, 21.949], [2.162, 9.109, 19.082], [7.707, 4.349, 15.963], [8.773, 4.653, 21.945], [5.272, 3.188, 23.341], [8.773, 8.438, 23.338], [6.99, 0.752, 20.08], [0.022, 7.147, 23.711], [3.523, 0.527, 22.242], [1.766, 7.184, 21.754], [3.512, 0.883, 20.03], [0.023, 1.898, 23.713], [0.41, 8.655, 16.987], [5.015, 7.636, 16.048], [6.781, 10.091, 18.336], [1.774, 1.936, 21.759], [5.069, 3.842, 18.021], [8.79, 2.025, 19.592], [1.772, 3.19, 23.342], [7.296, 8.49, 19.43], [8.844, 6.065, 18.022], [1.785, 2.265, 19.63], [5.273, 4.656, 21.949], [5.273, 7.182, 21.756], [5.233, 2.376, 19.596], [7.02, 5.99, 20.117], [3.402, 9.16, 16.47], [0.01, 5.979, 20.16], [7.023, 0.524, 22.24], [0.021, 5.776, 22.238], [0.056, 0.734, 20.09], [3.553, 6.333, 19.839], [7.022, 1.897, 23.71], [0.023, 0.526, 22.241], [3.249, 7.386, 14.545], [7.024, 5.773, 22.238], [8.775, 7.181, 21.756], [5.272, 8.439, 23.337], [1.773, 9.91, 21.95], [3.539, 6.282, 16.715], [0.856, 1.774, 12.545], [-0.015, 4.676, 18.377], [0.741, 6.083, 14.967], [8.416, 5.81, 14.444], [7.254, 9.695, 14.468], [8.925, 8.261, 14.166], [1.455, 6.324, 18.003], [8.807, 2.298, 15.708], [6.201, 6.712, 14.722], [7.093, 4.717, 17.951], [3.471, 3.46, 19.94], [7.178, 1.327, 14.194], [1.708, 0.921, 17.966], [2.091, 6.039, 13.292], [3.139, 9.599, 14.264], [6.585, 9.196, 16.512], [5.602, 7.416, 12.781], [9.026, 3.131, 17.86], [5.178, 9.048, 14.276]]}, "run_times": ["melt and quench of 2 cells with the learned potential PET-MAD, 64 runs (164 atoms): 2,063 to 4,478 s each on 4 vCPUs (AMD EPYC, Intel Xeon).", "r²SCAN relaxation, 128 runs (164 atoms): 134 to 1,118 s each on 16 vCPUs (AMD EPYC, Intel Xeon).", "HSE06 single point, 4 runs (164 atoms): 460 to 933 s each on 16 vCPUs (AMD EPYC, Intel Xeon)."]}